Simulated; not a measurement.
{"series": "added X (20.8 per nm², or 3/2 for each (1×1) cell of the unreconstructed face), on bare Ag(111)", "what_changes": "the halogen X", "about": "These values are gathered from the members' own records, and the series may have further members that aren't given here. A pair of members is compared in the methods that have both. The methods disagree on it if two put it in opposite orders, each by more than any stated margin, and it's otherwise too close to tell if one is within that margin. Signs are counted likewise. A percentage is null where the mean size is within the margin. Agreement between methods doesn't show that they're right.", "quantities": [{"quantity": "the mean energy of 1/2 X₂(g) → X(surface), in eV", "methods_and_checks": ["r²SCAN+rVV10, on the lowest structures that a search on learned potentials and DFT's relaxations found. A mean or a change counts from the starting surface. RPBE and rev-vdW-DF2 are single points on the r²SCAN+rVV10 structures and lattice, and of those only rev-vdW-DF2 has dispersion. The cell keeps the untreated lattice, so a modified layer can be strained. Energies have no zero-point, thermal or spin–orbit terms, and none is a barrier. Against measurements, r²SCAN+rVV10 overbound atoms on metals by a mean 12% of their bonds (28% for halogens), where RPBE erred by 5%, and its shifts of levels were off by 38%. Both missed our marks."], "members": [{"member": "F", "note": "Back bonds broken in the cell: 72. Added atoms that lie beneath a neighbour: 12. Atoms other than H, N, O, S and halogens that lie over 1.2 Å from the starting places that they best match: 24 Ag (up to 2.1 Å). With so many moved, another matching of the atoms could give far fewer broken and new bonds. New bonds among the surface's own atoms: 36 Ag–Ag. The added atoms have parted a group of 24 of its own atoms from the rest, so which atom came from where is unsure.", "r²SCAN+rVV10": -2.61, "RPBE": -1.89, "rev-vdW-DF2": -2.23}, {"member": "Cl", "note": "Back bonds broken in the cell: 81. Added atoms that lie beneath a neighbour: 14. Atoms other than H, N, O, S and halogens that lie over 1.2 Å from the starting places that they best match: 14 Ag (up to 7.4 Å; 8 lifted by over 1.5 Å, and at most 7.3). With so many moved, another matching of the atoms could give far fewer broken and new bonds. New bonds among the surface's own atoms: 3 Ag–Ag.", "r²SCAN+rVV10": -1.44, "RPBE": -0.88, "rev-vdW-DF2": -1.16}], "agreement": {"margin": 0.03, "all methods": {"on_each_member's_sign": {"agree": 2, "disagree": 0}, "on_each_pair's_order": {"agree": 1, "disagree": 0}}, "RPBE against r²SCAN+rVV10": {"on_each_member's_sign": {"agree": 2, "disagree": 0}, "on_each_pair's_order": {"agree": 1, "disagree": 0}, "mean_difference": 0.64, "mean_absolute_difference_as_percent_of_the_mean_size": 31.6, "mean_absolute_difference_in_changes_between_members_as_percent_of_their_mean_size": 13.7}, "rev-vdW-DF2 against r²SCAN+rVV10": {"on_each_member's_sign": {"agree": 2, "disagree": 0}, "on_each_pair's_order": {"agree": 1, "disagree": 0}, "mean_difference": 0.33, "mean_absolute_difference_as_percent_of_the_mean_size": 16.3, "mean_absolute_difference_in_changes_between_members_as_percent_of_their_mean_size": 8.5}}}, {"quantity": "the change of the work function, in eV", "methods_and_checks": ["r²SCAN+rVV10, on the lowest structures that a search on learned potentials and DFT's relaxations found. A mean or a change counts from the starting surface. RPBE and rev-vdW-DF2 are single points on the r²SCAN+rVV10 structures and lattice, and of those only rev-vdW-DF2 has dispersion. The cell keeps the untreated lattice, so a modified layer can be strained. Energies have no zero-point, thermal or spin–orbit terms, and none is a barrier. Against measurements, r²SCAN+rVV10 overbound atoms on metals by a mean 12% of their bonds (28% for halogens), where RPBE erred by 5%, and its shifts of levels were off by 38%. Both missed our marks. A rebuilt layer's shift of levels depends on the structure that its search ended in, which all the methods share. In 76 such layers a second search moved it by a mean 22% (0.24 eV) in r²SCAN+rVV10, and by up to 2 eV, with a change of sign. It moved 78 plain overlayers' shifts by a mean 4%, and seven of those by 0.05 to 0.5 eV."], "members": [{"member": "F", "r²SCAN+rVV10": 2.51, "RPBE": 2.42, "rev-vdW-DF2": 2.37}, {"member": "Cl", "r²SCAN+rVV10": 1.29, "RPBE": 1.27, "rev-vdW-DF2": 1.13}], "agreement": {"margin": 0.03, "all methods": {"on_each_member's_sign": {"agree": 2, "disagree": 0}, "on_each_pair's_order": {"agree": 1, "disagree": 0}}, "RPBE against r²SCAN+rVV10": {"on_each_member's_sign": {"agree": 2, "disagree": 0}, "on_each_pair's_order": {"agree": 1, "disagree": 0}, "mean_difference": -0.055, "mean_absolute_difference_as_percent_of_the_mean_size": 2.9, "mean_absolute_difference_in_changes_between_members_as_percent_of_their_mean_size": 5.7}, "rev-vdW-DF2 against r²SCAN+rVV10": {"on_each_member's_sign": {"agree": 2, "disagree": 0}, "on_each_pair's_order": {"agree": 1, "disagree": 0}, "mean_difference": -0.15, "mean_absolute_difference_as_percent_of_the_mean_size": 7.9, "mean_absolute_difference_in_changes_between_members_as_percent_of_their_mean_size": 1.6}}}, {"quantity": "the energy to take off Ag(g), in eV", "methods_and_checks": ["r²SCAN+rVV10. Each value is one local removal from the lowest structure that a search found, with ligands from within 5 Å. What stays behind was only relaxed, so a value is an upper bound, and can jump by several eV between members with the atom that was within reach and how well its hole heals. All the methods share those structures, so their agreement doesn't make such a jump a trend in etching. None has been checked against a measurement. RPBE and rev-vdW-DF2 are single points on the r²SCAN+rVV10 structures and lattice, and of those only rev-vdW-DF2 has dispersion. The cell keeps the untreated lattice, so a modified layer can be strained. Energies have no zero-point, thermal or spin–orbit terms, and none is a barrier."], "members": [{"member": "F", "note": "Bonds cut: 9 Ag–Ag and 2 Ag–F.", "r²SCAN+rVV10": 3.65, "RPBE": 2.07, "rev-vdW-DF2": 3.12}, {"member": "Cl", "note": "Bonds cut: 2 Ag–Ag and 5 Ag–Cl.", "r²SCAN+rVV10": 3.05, "RPBE": 1.62, "rev-vdW-DF2": 2.54}], "agreement": {"margin": 0.03, "all methods": {"on_each_member's_sign": {"agree": 2, "disagree": 0}, "on_each_pair's_order": {"agree": 1, "disagree": 0}}, "RPBE against r²SCAN+rVV10": {"on_each_member's_sign": {"agree": 2, "disagree": 0}, "on_each_pair's_order": {"agree": 1, "disagree": 0}, "mean_difference": -1.5, "mean_absolute_difference_as_percent_of_the_mean_size": 44.9, "mean_absolute_difference_in_changes_between_members_as_percent_of_their_mean_size": 25.0}, "rev-vdW-DF2 against r²SCAN+rVV10": {"on_each_member's_sign": {"agree": 2, "disagree": 0}, "on_each_pair's_order": {"agree": 1, "disagree": 0}, "mean_difference": -0.52, "mean_absolute_difference_as_percent_of_the_mean_size": 15.5, "mean_absolute_difference_in_changes_between_members_as_percent_of_their_mean_size": 3.3}}}]}